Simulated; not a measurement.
{"formula": "La3Rh2B2P3", "space_group": "I4/mmm", "property": "relaxed structure and formation energy", "method": {"name": "r²SCAN", "program": "dft", "known_error": "On compounds other than oxides and halides in our tests, it missed measured formation enthalpies by 0.06 eV per atom and volumes by 1.6% on average. Its competing phases and elements may have used any of our builds. Put on one zero, their energies agreed within 0.13 meV per atom in nine of ten, but about one magnetic run in fifty ended in another state."}, "notes": ["A learned potential took the relaxation's first steps, and DFT finished it. No distortion of lower symmetry was looked for, except any that an order of spins or orbitals brings, so the crystal may be unstable against one.", "The hull is built from a list of measured and predicted phases of these elements, in the same method. Most of those were relaxed by a learned potential and then loosely by DFT, which in a few left the potential's cell as it was.", "In our tests the cohesive energies of 22 transition metals missed by 0.4 eV per atom on average, and a compound carries its elements' errors in proportion.", "The states at the Fermi level are averaged over about 0.1 eV.", "A label such as La1 counts that element's sites, in the structure's order.", "Our list of phases has no other structure of this formula, so none was compared."], "structure": {"cell": {"a": 4.136, "c": 22.845}, "sites": [["La", "2a", 0, 0, 0], ["La", "4e", 0, 0, 0.3615], ["Rh", "4d", 0, 0.5, 0.25], ["B", "4e", 0, 0, 0.214], ["P", "2b", 0, 0, 0.5], ["P", "4e", 0, 0, 0.1273]], "relaxed_in": "r²SCAN", "before_relaxation": {"source": "a calculated one from the Open Quantum Materials Database", "space_group": "I4/mmm", "cell": {"a": 4.136, "c": 22.786}, "sites": [["La", "2a", 0, 0, 0], ["La", "4e", 0, 0, 0.3623], ["Rh", "4d", 0, 0.5, 0.25], ["B", "4e", 0, 0, 0.2131], ["P", "2b", 0, 0, 0.5], ["P", "4e", 0, 0, 0.1266]]}}, "values": {"formation_energy_eV_per_atom": -1.193, "energy_above_hull_meV_per_atom": 101, "cohesive_energy_eV_per_atom": 5.71, "band_gap_eV": 0.0, "states_at_fermi_level_per_eV_per_atom": 0.07, "unenhanced_sommerfeld_coefficient_mJ_per_K2_per_mol_of_atoms": 0.16, "density_g_per_cm3": 6.26, "volume_Å3_per_atom": 19.54, "magnetic_order": "none", "dimensions_of_bonding": 3, "is_polar": false, "nearest_neighbours_Å": {"B–P": 1.98, "Rh–B": 2.23, "La–P": 2.91}, "neighbours": {"La1": "6 P (2 at 2.91 and 4 at 2.92 Å) [LaP₆ octahedron]", "La2": "5 P (4 at 2.94 and 1 at 3.16 Å) and 4 Rh at 3.28 Å", "Rh": "4 B at 2.23 Å, 4 Rh at 2.92 Å and 4 La at 3.28 Å", "B": "1 P at 1.98 Å and 4 Rh at 2.23 Å", "P1": "6 La (4 at 2.92 and 2 at 3.16 Å)", "P2": "1 B at 1.98 Å and 5 La (1 at 2.91 and 4 at 2.94 Å)"}, "shortest_distances_of_other_pairs_Å": {"La–B": 3.37}, "lowest_mixture_of_other_formulas": [{"formula": "LaP", "space_group": "Fm-3m", "share_of_atoms": 0.406, "formation_energy_eV_per_atom": -1.823, "structure_is_from": "the Materials Project"}, {"formula": "La7Rh17P12", "space_group": "C2/m", "share_of_atoms": 0.29, "formation_energy_eV_per_atom": -1.214, "structure_is_by_analogy": true}, {"formula": "LaB6", "space_group": "Pm-3m", "share_of_atoms": 0.184, "formation_energy_eV_per_atom": -0.628, "structure_is_from": "the Materials Project"}, {"formula": "La2Rh9B6", "space_group": "P6/mmm", "share_of_atoms": 0.119, "formation_energy_eV_per_atom": -0.709, "structure_is_from": "the Materials Project"}], "energy_above_that_mixture_meV_per_atom": 101}, "notes_on_the_results": {"notes": ["Through its 6 P, La1 shares edges with 12 La, and corners with 4 La (La–P–La 180°). Through its 5 P, La2 shares edges with 8 La, and corners with 5 La (La–P–La 170 to 180°). That count leaves out Rh and B.", "The formation energy is relative to double hcp La, fcc Rh, α-rhombohedral B and black P (measured enthalpies usually start from red P or else from white P, which lies higher).", "No lower state came from starting with parallel spins.", "It has no gap, as the valence and conduction bands overlap, by at least 0.50 eV."]}, "run_times": {"relaxation_and_ground_state": ["The learned potential PET-MAD, first guess at the structure, which DFT may not use (10 atoms): 14 s on 4 vCPUs (Intel Xeon).", "r²SCAN single point, 5 runs (10 atoms): from 4 s (243 k-points, light settings) to 8 s (243 k-points, spin-polarised, light settings) on 4 vCPUs (AMD EPYC), summing to 32 s.", "r²SCAN relaxation (10 atoms, 243 k-points, 6 steps): 14 s on 16 vCPUs (Intel Xeon).", "r²SCAN single point with band energies, 2 runs (10 atoms, 256 k-points): 5 s (bands at 106 k-points) and 34 s (bands at 346 k-points) on 16 vCPUs.", "r²SCAN single point with band energies, 2 runs (10 atoms, 256 k-points): 6 s (bands at 7 k-points) and 7 s (bands at 21 k-points) on 4 vCPUs (AMD EPYC).", "Together these used 18 vCPU-minutes."]}}